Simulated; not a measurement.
{"series": "Permittivity and gap: perovskite AZrO₃ with 1 W for Zr and 1 A vacancy in 8 formula units, in the lowest arrangement found, stress-free", "what_changes": "A", "about": "These values are gathered from the members' own records, and the series may have further members that aren't given here. A pair of members is compared in the methods that have both. The methods disagree on it if two put it in opposite orders, each by more than any stated margin, and it's otherwise too close to tell if one is within that margin. Signs are counted likewise. A percentage is null where the mean size is within the margin. Agreement between methods doesn't show that they're right.", "quantities": [{"quantity": "1000 over the mean static permittivity", "methods_and_checks": ["DFT in VASP at 0 K, in small ordered cells, from structures that the learned potential PET-MAD proposed. Each functional has its own relaxations. A ferroelectric cell's permittivity is that of one frozen domain. So a dopant or strain that makes it more polar can lower it here, and yet raise it at room temperature, by bringing the Curie point nearer. No such permittivity has a check against measurements. Of the checks against measurements that bear on such cells, r²SCAN+rVV10 passed 2 and missed 1, as the members' records say. It missed the check of changes with doping and alloying. A doped cell is one arrangement in one shape of cell, either of which can decide the sign of a change."], "members": [{"member": "Ba", "note": "By formal charges, its ions' shifts give a polarisation in µC/cm² of 8.2 in r²SCAN+rVV10, 9.9 in PBEsol and 10 in the LDA.", "r²SCAN+rVV10": 22.5, "PBEsol": 20.2, "LDA": 22.0}, {"member": "Sr", "note": "By formal charges, its ions' shifts give a polarisation in µC/cm² of 6.9 in r²SCAN+rVV10, 7.3 in PBEsol and 7.3 in the LDA. Its own record lists a doubt.", "r²SCAN+rVV10": 23.3, "PBEsol": 21.4, "LDA": 25.9}], "agreement": {"margin": 0.4, "all methods": {"on_each_member's_sign": {"agree": 2, "disagree": 0}, "on_each_pair's_order": {"agree": 1, "disagree": 0}}, "PBEsol against r²SCAN+rVV10": {"on_each_member's_sign": {"agree": 2, "disagree": 0}, "on_each_pair's_order": {"agree": 1, "disagree": 0}, "mean_difference": -2.1, "mean_absolute_difference_as_percent_of_the_mean_size": 9.2, "mean_absolute_difference_in_changes_between_members_as_percent_of_their_mean_size": 50.0}, "LDA against r²SCAN+rVV10": {"on_each_member's_sign": {"agree": 2, "disagree": 0}, "on_each_pair's_order": {"agree": 1, "disagree": 0}, "mean_difference": 1.05, "mean_absolute_difference_as_percent_of_the_mean_size": 6.8, "mean_absolute_difference_in_changes_between_members_as_percent_of_their_mean_size": 387.5}}}, {"quantity": "the permittivity between fields of ±1 MV/cm along the most polarisable axis", "methods_and_checks": ["DFT in VASP at 0 K, in small ordered cells, from structures that the learned potential PET-MAD proposed. Each functional has its own relaxations. For such cells it has no check against measurements. A doped cell is one arrangement in one shape of cell, either of which can decide the sign of a change."], "members": [{"member": "Ba", "r²SCAN+rVV10": 45.9, "PBEsol": 50.9, "LDA": 46.1}, {"member": "Sr", "note": "Its own record lists a doubt.", "r²SCAN+rVV10": 49.5, "PBEsol": 55.5, "LDA": 44.7}], "agreement": {"margin": 1.4, "all methods": {"on_each_member's_sign": {"agree": 2, "disagree": 0}, "on_each_pair's_order": {"agree": 0, "disagree": 0, "too_close_to_tell": 1}}, "PBEsol against r²SCAN+rVV10": {"on_each_member's_sign": {"agree": 2, "disagree": 0}, "on_each_pair's_order": {"agree": 1, "disagree": 0}, "mean_difference": 5.5, "mean_absolute_difference_as_percent_of_the_mean_size": 11.5, "mean_absolute_difference_in_changes_between_members_as_percent_of_their_mean_size": 27.8}, "LDA against r²SCAN+rVV10": {"on_each_member's_sign": {"agree": 2, "disagree": 0}, "on_each_pair's_order": {"agree": 0, "disagree": 0, "too_close_to_tell": 1}, "mean_difference": -2.3, "mean_absolute_difference_as_percent_of_the_mean_size": 5.2, "mean_absolute_difference_in_changes_between_members_as_percent_of_their_mean_size": 138.9}}}, {"quantity": "the gap, in eV", "methods_and_checks": ["DFT in VASP at 0 K, in small ordered cells, from structures that the learned potential PET-MAD proposed. Each functional has its own relaxations, but for the hybrids and any G₀W₀, which are on the r²SCAN+rVV10 structures. Of the checks against measurements that bear on such cells, HSE06 passed 1 and missed none, as the members' records say. A doped cell is one arrangement in one shape of cell, either of which can decide the sign of a change."], "members": [{"member": "Ba", "r²SCAN+rVV10": 2.8, "PBEsol": 2.44, "LDA": 2.44, "HSE06": 3.78, "dielectric-dependent hybrid": 4.11}, {"member": "Sr", "note": "Its own record lists a doubt.", "r²SCAN+rVV10": 2.88, "PBEsol": 2.5, "LDA": 2.49, "HSE06": 3.89, "dielectric-dependent hybrid": 4.3}], "agreement": {"margin": 0.02, "all methods": {"on_each_member's_sign": {"agree": 2, "disagree": 0}, "on_each_pair's_order": {"agree": 1, "disagree": 0}}, "PBEsol against r²SCAN+rVV10": {"on_each_member's_sign": {"agree": 2, "disagree": 0}, "on_each_pair's_order": {"agree": 1, "disagree": 0}, "mean_difference": -0.37, "mean_absolute_difference_as_percent_of_the_mean_size": 13.0, "mean_absolute_difference_in_changes_between_members_as_percent_of_their_mean_size": 25.0}, "LDA against r²SCAN+rVV10": {"on_each_member's_sign": {"agree": 2, "disagree": 0}, "on_each_pair's_order": {"agree": 1, "disagree": 0}, "mean_difference": -0.375, "mean_absolute_difference_as_percent_of_the_mean_size": 13.2, "mean_absolute_difference_in_changes_between_members_as_percent_of_their_mean_size": 37.5}, "HSE06 against r²SCAN+rVV10": {"on_each_member's_sign": {"agree": 2, "disagree": 0}, "on_each_pair's_order": {"agree": 1, "disagree": 0}, "mean_difference": 0.995, "mean_absolute_difference_as_percent_of_the_mean_size": 35.0, "mean_absolute_difference_in_changes_between_members_as_percent_of_their_mean_size": 37.5}, "dielectric-dependent hybrid against r²SCAN+rVV10": {"on_each_member's_sign": {"agree": 2, "disagree": 0}, "on_each_pair's_order": {"agree": 1, "disagree": 0}, "mean_difference": 1.37, "mean_absolute_difference_as_percent_of_the_mean_size": 48.1, "mean_absolute_difference_in_changes_between_members_as_percent_of_their_mean_size": 137.5}}}]}